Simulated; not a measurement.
{"formula": "La2MgCSb", "space_group": "P4/mmm", "property": "Bader charges", "method": {"name": "r²SCAN, with Bader's analysis of the density", "program": "our DFT code", "known_error": "In our tests on over 100 crystals, our DFT code's and VASP's mean charges of an element differed by 0.01 e in the median, and by about 0.3 e at most, in perchlorates, where our DFT code's match a calculation with all the electrons."}, "notes": ["A Bader charge is not an oxidation state: in a salt it's usually smaller, and in an alloy it also counts how the atoms share the space.", "Our own script averages the atoms' charges, and gives any maximum of the density on a bond between two like atoms of a non-metal or metalloid to those atoms.", "Electrons between the atoms, as in an electride, count as an atom's unless the density has a maximum there.", "The values leave out spin–orbit coupling."], "structure": {"cell": {"a": 5.313, "c": 4.407}, "sites": [["La", "2e", 0, 0.5, 0.5], ["Mg", "1a", 0, 0, 0], ["C", "1b", 0, 0, 0.5], ["Sb", "1c", 0.5, 0.5, 0]], "relaxed_in": "r²SCAN", "starting_structure": "a calculated one from the Alexandria database"}, "values": {"mean_charges_e": {"La": 1.46, "Mg": 1.45, "C": -2.44, "Sb": -1.92}, "mean_basin_volumes_Å3": {"La": 23.7, "Mg": 8.6, "C": 23.1, "Sb": 45.2}}, "ground_state": {"method": "r²SCAN", "program": "our DFT code", "energy_above_hull_meV_per_atom": 114, "magnetic_order": "none"}, "run_times": {"this_property": ["Our DFT code, r²SCAN single point with Bader charges (5 atoms, 686 k-points): 19 s on 4 vCPUs (Intel Xeon)."]}}